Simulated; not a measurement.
{"subject": "Diffusion of one Pb adatom on Hf(0001)", "series": ["Adatoms on Hf(0001), in which the adatom changes", "Pb adatoms on metals' close-packed faces, in which the substrate's metal changes"], "substrate": "The cell has Hf₆₄ and one adatom, in 12.64 × 12.64 Å at 60°, and is 22.8 Å high. It was cut from the hcp crystal (a = 3.160 Å in PBEsol, and r²SCAN+rVV10's c/a of 1.577), with close-packed rows along x, and its lowest 32 atoms are held. The clean slab was relaxed in each semilocal method, also from one random shake, which found nothing lower by over 0.02 eV. No other reconstruction was tried, whatever the real face does.", "method": {"PBEsol": "Plane-wave PAW in the DFT code, with a cutoff of 420 eV (the middle of a smooth one), 3 × 3 k-points centred on Γ, Gaussian smearing of 0.15 eV extrapolated to zero, and a dipole correction. Sites and saddles were run without spin, unless a test of each found a lower magnetic state. Each site and saddle is converged to 0.03 eV/Å on DFT's own forces, and each saddle's DFT curvature along its path is negative or nearly zero, unless a doubt says otherwise. Forces had an SCF tolerance of 1e-6 eV an atom, which is looser than the default. Each energy had the default, and the program's search for lower electronic states. In a magnetic slab that search keeps the order of the slab's moments.", "r²SCAN+rVV10": "Converged in the same way at its own lattice constant (+0.8%), with a cutoff of 450 eV. Its points began at PBEsol's, and it had no search of its own for other sites or paths.", "RPBE": "Converged in the same way at its own lattice constant (+2.3%), with a cutoff of 420 eV. Its points began at PBEsol's, and it had no search of its own for other sites or paths.", "search": "The learned potential PET-MAD-S v1.6.0 and then PET-OMAD-S v1.0.0, corrected to this case's 14 PBEsol points, proposed the structures. From 6 unlike places it found 2 sites and traced 2 paths between sites, and 4 exchanges with one surface atom, of which DFT followed the lowest if it came within about 0.6 eV of the hops. Every energy here is DFT's, but which sites a saddle joins, and the stability of each point in other directions, rest on that corrected potential. An exchange that DFT didn't follow can still end far below the adatom's lowest site.", "left_out": "The energies have no zero-point or thermal part, and no spin–orbit coupling. The cell is neutral, and the surface has no defects but those named."}, "known_errors": ["Against 87 measured barriers on flat faces, mostly of metals, r²SCAN+rVV10's median error is 26% (0.08 eV), more often too high than too low, which misses our mark of 20%. Between cases that share an adatom or a substrate and differ by over 0.1 eV, it has the right order in 169 of 186 pairs, with a mean error of 47% of the mean difference. The measurements have errors too, and those of different laboratories sometimes differ severalfold. On the 67 that all three have, the median errors are 25% in r²SCAN+rVV10, 26% in PBEsol and 19% in RPBE.", "Against 26 measured adsorption energies of metal atoms, nearly all on metals, r²SCAN+rVV10's median error is 26% (0.53 eV; always guessing the measured median gives 15%), and it binds too strongly in 21. That misses our mark of 10%.", "A harder search from other starts, begun on another potential, was made for 24 random cases of this sort. It changed none of 31 barriers by over 0.03 eV, and 2 more had a value in only one of the searches. Rearranged structures are only met by chance, and it met one over 0.1 eV below the usual search's lowest in 1 of those cases. In one its lowest site was 1.6 eV (20%) higher.", "In 15 random cases on flat metals, two more layers with a finer k-mesh and more vacuum changed barriers by a mean of 0.01 eV (2% of their mean size) and at most 0.03 eV, and adsorption energies by a mean of 0.04 eV (1% or less of their mean size) and at most 0.14 eV. In 1 case the larger cell gave no barrier. In one more the two cells' lowest sites were unlike structures, 2.8 eV apart.", "In 11 random cases on flat metals, a wider cell changed barriers by a mean of 0.01 eV (3% of their mean size) and at most 0.07 eV, and adsorption energies by a mean of 0.04 eV (1% of their mean size) and at most 0.11 eV. In one more the two cells' lowest sites were unlike structures, 1.1 eV apart."], "meanings": "An adsorption energy is from the clean slab and the free atom, and is negative where the atom binds. A barrier for hopping is the highest saddle on the lowest route that was found from the adatom's lowest site to a copy of it, less that site's energy. A structure counts as rearranged, and not as a site, if an atom of the slab has left its place, or if the adatom lies over 2 Å below where it would touch the slab from above (by covalent radii).", "doubts": ["Some of these results are doubtful; see the notes after them."], "energies_eV": {"barrier for hopping, in the easiest direction": {"PBEsol": 0.134, "r²SCAN+rVV10": 0.162, "RPBE": 0.123}, "adsorption energy": {"PBEsol": -4.079, "r²SCAN+rVV10": -4.084, "RPBE": -3.356}}, "agreement_between_methods": ["The barrier for hopping spans 0.039 eV among these 3 methods, or 28% of their mean size.", "The adsorption energy spans 0.728 eV among these 3 methods, or 19% of their mean size.", "They agree on the sign of each energy that more than one of them gives."], "rates_per_second": {"about": "At 25, 100, 250 and 400 °C, for crossing one copy of that saddle from the site that its barrier counts from, by transition-state theory with no tunnelling or recrossing. Every method takes PBEsol's prefactors, which treat the adatom alone, on a held slab, as a quantum harmonic oscillator. The prefactors haven't been checked against measurements, and an error of 0.1 eV in a barrier changes a rate 49-fold at 25 °C and 5.6-fold at 400 °C.", "hopping, in the easiest direction": {"prefactor": "1.2e12, 1.2e12, 1.2e12, 1.2e12 (from vibrations of 1.1, 1.1 and 2.5 THz at the site, and 1.0 and 2.5 THz across the saddle)", "note": "The barrier is under 3 kT from 250 °C in PBEsol and RPBE, and from 400 °C in r²SCAN+rVV10. The motion is then no longer by separate hops, and the rate is only a scale.", "PBEsol": "6.5e9, 1.8e10, 6.1e10, 1.2e11", "r²SCAN+rVV10": "2.2e9, 7.7e9, 3.3e10, 7.3e10", "RPBE": "9.9e9, 2.6e10, 7.8e10, 1.4e11", "fastest_over_slowest": "4.6, 3.4, 2.4, 2"}}, "routes_in_PBEsol": {"barrier for hopping, in the easiest direction": "Routes of this height span the whole plane. On the corrected potential one of them has 2 moves, of 1.8 and 1.8 Å, and advances by (-1.6, -2.7) Å."}, "sites_and_saddles_in_PBEsol": {"lowest site": {"place": "an hcp hollow (above an atom of the second layer)", "nearest_neighbours_A": "3 Hf at 3.04", "height_over_the_clean_slab's_outermost_atom_A": 2.43, "most_displaced_atom_of_the_slab": "Hf, by 0.08 Å", "adatom's_Hirshfeld_moment_muB": 0.0, "change_in_the_work_function_eV": 0.0, "atoms_around_the_adatom_A": "Pb 0.00 0.00 0.00; Hf 0.00 1.78 -2.46; Hf 1.55 -0.91 -2.46; Hf -1.55 -0.91 -2.46; Hf 3.16 1.82 -2.38; Hf -3.17 1.81 -2.38; Hf 0.00 -3.67 -2.38"}, "saddle of the hop": {"energy_over_the_lowest_site_eV": 0.134, "place": "0.4 Å from an fcc hollow (above no atom of the second layer)", "nearest_neighbours_A": "2 Hf at 3.00, 1 Hf at 3.28", "height_over_the_clean_slab's_outermost_atom_A": 2.43, "most_displaced_atom_of_the_slab": "Hf, by 0.10 Å", "adatom's_Hirshfeld_moment_muB": 0.0, "change_in_the_work_function_eV": -0.02, "adatom's_rough_share_of_the_motion_along_the_path": 0.95, "atoms_around_the_adatom_A": "Pb 0.00 0.00 0.00; Hf 1.56 0.48 -2.51; Hf -1.56 0.48 -2.51; Hf 0.00 -2.23 -2.40; Hf 0.00 3.14 -2.36; Hf 3.13 -2.26 -2.39; Hf -3.14 -2.26 -2.39"}, "other site 1": {"energy_over_the_lowest_site_eV": 0.13, "place": "an fcc hollow (above no atom of the second layer)", "nearest_neighbours_A": "2 Hf at 3.05, 1 Hf at 3.08", "height_over_the_clean_slab's_outermost_atom_A": 2.41, "most_displaced_atom_of_the_slab": "Hf, by 0.07 Å", "adatom's_Hirshfeld_moment_muB": 0.0, "change_in_the_work_function_eV": -0.01, "atoms_around_the_adatom_A": "Pb 0.00 0.00 0.00; Hf 1.57 0.86 -2.47; Hf -1.58 0.87 -2.46; Hf 0.00 -1.86 -2.45; Hf -0.01 3.56 -2.35; Hf 3.12 -1.85 -2.36; Hf -3.13 -1.85 -2.36"}}, "clean_surface": {"work_function_eV": {"PBEsol": 4.44, "r²SCAN+rVV10": 4.34, "RPBE": 4.19}, "top_layer's_d_band_centre_from_the_Fermi_level_eV": {"PBEsol": {"Hf": 1.63}}, "largest_Hirshfeld_moment_of_an_atom_muB": {"PBEsol": 0.0, "r²SCAN+rVV10": 0.88, "RPBE": 0.59}}, "free_atom": {"moment_muB": {"PBEsol": 2.0, "r²SCAN+rVV10": 2.0, "RPBE": 2.0}, "has_fractional_occupations_in": ["PBEsol"]}, "notes_on_the_results": {"doubts": ["The clean slab is magnetic in r²SCAN+rVV10 (up to 0.88 μB on an atom) and RPBE (up to 0.59 μB on an atom), but not in PBEsol. That magnetism may be an error of the functional, which its values then carry."]}, "run_times": ["r²SCAN+rVV10 relaxation of a bulk metal in the DFT code (2 atoms): 16 s on 8 vCPUs (AMD EPYC).", "r²SCAN+rVV10 relaxation of a clean slab (64 atoms): 4,021 s on 16 vCPUs (AMD EPYC).", "PBEsol relaxation of a bulk metal in the DFT code (2 atoms): 10 s on 8 vCPUs (AMD EPYC).", "PBEsol relaxation of a clean slab, 2 runs (64 atoms): 178 to 655 s each on 16 vCPUs (AMD EPYC).", "search for sites and paths on the learned potential PET-MAD-S v1.6.0 (65 atoms): 280 s on 8 vCPUs (AMD EPYC).", "PBEsol single points that steer the search in the DFT code, 3 runs (65 atoms): 13 to 18 s each on one H100.", "search for sites and paths on the learned potential PET-OMAD-S v1.0.0, corrected to the DFT points so far, 3 runs (65 atoms): 79 to 237 s each on 8 vCPUs (AMD EPYC).", "PBEsol points that settle a minimum, and its search for lower states, in the DFT code, 2 runs (65 atoms): 40 to 47 s each on one H100.", "PBEsol points that settle a saddle, and its search for lower states, in the DFT code (65 atoms): 44 s on one H100.", "PBEsol single point of a clean slab, with the search for lower states, in the DFT code (64 atoms): 679 s on 16 vCPUs (AMD EPYC).", "PBEsol states of a free atom in the DFT code (1 atoms): 67 s on 8 vCPUs (AMD EPYC).", "PBEsol single points for the adatom's vibrations in the DFT code, 2 runs (65 atoms): 26 to 29 s each on one H100.", "r²SCAN+rVV10 single point of a clean slab, with the search for lower states, in the DFT code (64 atoms): 1,339 s on 16 vCPUs (AMD EPYC).", "r²SCAN+rVV10 states of a free atom in the DFT code (1 atoms): 122 s on 8 vCPUs (AMD EPYC).", "r²SCAN+rVV10 points that settle a minimum, and its search for lower states, in the DFT code, 2 runs (65 atoms): 78 to 80 s each on one H100.", "r²SCAN+rVV10 points that settle a saddle, and its search for lower states, in the DFT code (65 atoms): 78 s on one H100.", "RPBE relaxation of a bulk metal in the DFT code (2 atoms): 22 s on 8 vCPUs (AMD EPYC).", "RPBE relaxation of a clean slab, 2 runs (64 atoms): 407 to 859 s each on 16 vCPUs (AMD EPYC).", "RPBE single point of a clean slab, with the search for lower states, in the DFT code (64 atoms): 857 s on 16 vCPUs (AMD EPYC).", "RPBE states of a free atom in the DFT code (1 atoms): 34 s on 8 vCPUs (AMD EPYC).", "RPBE points that settle a minimum, and its search for lower states, in the DFT code, 2 runs (65 atoms): 64 to 81 s each on one H100.", "RPBE points that settle a saddle, and its search for lower states, in the DFT code (65 atoms): 80 s on one H100."]}